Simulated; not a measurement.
{"formula": "Na2MgRhO4", "space_group": "P2/m", "property": "Bader charges", "method": {"name": "r²SCAN, with Bader's analysis of the density", "program": "our DFT code", "known_error": "In our tests on over 100 crystals, our DFT code's and VASP's mean charges of an element differed by 0.01 e in the median, and by about 0.3 e at most, in perchlorates, where our DFT code's match a calculation with all the electrons."}, "notes": ["Sites are numbered by element in the order of the structure's list, and are given only where an element's atoms differ by 0.05 e or more.", "A Bader charge is not an oxidation state: in a salt it's usually smaller, and in an alloy it also counts how the atoms share the space.", "Our own script averages the atoms' charges, and gives any maximum of the density on a bond between two like atoms of a non-metal or metalloid to those atoms.", "Electrons between the atoms, as in an electride, count as an atom's unless the density has a maximum there.", "The remaining notes are on the crystal's structure and ground state.", "Without a U, r²SCAN can turn an insulating oxide or halide with moments into a metal.", "r²SCAN can give a metal moments that are too large, or that the real one lacks, and can choose the wrong order."], "caution": "The crystal's structure or ground state is in some doubt; see the notes after the results.", "values": {"mean_charges_e": {"Na": 0.86, "Mg": 1.74, "Rh": 1.53, "O": -1.25}, "charges_of_unlike_sites_e": {"O1": -1.33, "O2": -1.17}, "mean_basin_volumes_Å3": {"Na": 7.5, "Mg": 4.5, "Rh": 11.3, "O": 13.4}}, "structure": {"cell": {"a": 5.222, "b": 3.082, "c": 5.554, "beta": 108.68}, "sites": [["Na", "1a", 0, 0, 0], ["Na", "1e", 0.5, 0.5, 0], ["Mg", "1f", 0, 0.5, 0.5], ["Rh", "1g", 0.5, 0, 0.5], ["O", "2m", 0.2439, 0, 0.7023], ["O", "2n", 0.2761, 0.5, 0.2973]], "relaxed_in": "r²SCAN", "starting_structure": "a calculated one from the Alexandria database"}, "ground_state": {"method": "r²SCAN", "program": "our DFT code", "energy_above_hull_meV_per_atom": 4, "magnetic_order": "ferromagnetic", "kind_of_order_is_decided_in_this_method": false}, "notes_on_the_results": {"notes": ["The remaining notes are on the crystal's structure and ground state.", "The magnetic order is undecided, since the lowest states are too close to rank with confidence.", "The ground state leaves out spin–orbit coupling, which is strong on Rh, and can change or remove the moments, and with them the order and any gap."]}, "run_times": {"this_property": ["Our DFT code, r²SCAN single point with Bader charges (8 atoms, 1,024 k-points, spin-polarised): 62 s on 16 vCPUs (Intel Xeon)."]}}